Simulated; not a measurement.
{"series": "Guests making the same hops into vacancies of amorphous Ta₄₀W₃₅Si₂₅, in which only the guest changes", "guest": "Zr", "host": "amorphous Ta₄₀W₃₅Si₂₅", "what": "One Zr atom on a site of Ta or W, hopping into a vacancy of that site's element beside it. A real glass needn't diffuse by vacancies, which can close up, above all when it's warm.", "method": "Plane-wave PAW DFT in our DFT code, in neutral cells at the host's own lattice, with a Gaussian smearing of 0.1 eV and no vibrational terms. r²SCAN relaxed the atoms to about 0.025 eV/Å, and ran climbing-image elastic bands to 0.06, at the one k-point (¼, ¼, ¼) and without the program's default test that a top has only one unstable direction. Its energies are single points with a search for lower electronic states, on a shifted 2×2×2 mesh, with a smooth cutoff centred on 510 eV, and are extrapolated to no smearing. PBEsol and RPBE have the same structures, scaled to the host's volume in that functional, with no relaxation or search of their own, so a very low barrier can come out negative. They start from r²SCAN's state, or for a foreign guest from V to Ni afresh, with a moment on it.", "search": "The learned potential PET-MAD-S 1.6 tried 24 random vacancies, each with up to three of its nearest like atoms. 22 stayed open at both ends of a hop with a barrier, and each took its easiest such hop. r²SCAN ran 12 of them for the host's own atom, and these are among those that it confirmed. So they aren't a fair sample of all its sites, and probably favour that atom over a guest. A guest starts from that atom's band. The potential also relaxed three bowed paths for it, and r²SCAN ran the lowest that went another way, if that was about as low. Other neighbours' hops, and the vacancy's way back round the guest, weren't tried.", "definitions": "The substitution energy is that of exchanging a host atom for the guest, with both elements as reservoirs. It and the binding count from any lower state to which the host relaxed once its atom was put back (host_settled_by_eV). A vacancy's formation energy is against its own element too. The binding is positive where the guest makes the vacancy cheaper to form. The barrier is the path's top over its start. The activation over the host's own atom is the guest's barrier, less that atom's on the same hop and less the binding. An element's reference is its crystal, relaxed in each functional: hexagonal close-packed Zr; body-centred cubic Ta; body-centred cubic W. A rate is (kT/h) exp(−barrier/kT), with that prefactor assumed, for a guest that is already at the start. It ignores the hop back, and so is no rate of diffusion. Neighbours lie within 0.45 Å of the sum of the two covalent radii. Charges and volumes are Bader's, and are null where the program warned of unstable basins at or beside the guest, and for Be, whose charges proved erratic. Moments are Hirshfeld's, and in a host that is otherwise no magnet a small one on the cell alone may be an artefact. atoms_near lists those within 3.6 Å of the guest, by their x, y and z from it in Å. band is at the one k-point, and gives each image's distance of the guest from its start in Å, and its energy in eV. Of the other bands, an unfinished one was usually stopped as too high, so its top is no saddle, and one to no well ends under 0.05 eV below its top. band's_warnings are the program's own codes. estimated_change_at_a_relaxed_volume_eV comes from the pressures and the bulk modulus, and isn't included in any value.", "lab_check": "This sort of host hasn't been checked. In metallic glasses, changes between guests in the main method's mean activation over the host's own atom missed those in measured activation energies of diffusion by 105% of their size.", "known_errors": "Sites differ, and one guest's barriers in one host scatter by a median 60% of their mean. A missed path leaves a barrier too high. Twice as many bowed paths from another seed moved 48 barriers by a mean of 0.000 eV (0.0% of their mean size). Going from the one k-point to the mesh moved 1309 barriers of voids and vacancies by a mean of 0.05 eV (5% of their mean size), and a 3×3×3 mesh then moved 16 voids' barriers by a mean of 0.02 eV (1% of their mean size). VASP's r²SCAN, on the same structures, differed from 23 barriers by a mean of 0.005 eV (0.5% of their mean size). The test of a top's order left 13 voids' barriers unchanged, 12 of them in metallic glasses. Three more, in trial cells of nitrides, gave no comparison, as the repeat found a lower start. No larger cell was tried.", "the_host": {"cells": "3 periodic cells with no surface, chosen from four or five for a low energy and no strong Bragg peak, though so small a cell can be partly ordered or demixed. Learned potentials quenched them from the melt (NEP89, under 1 GPa, at about 4 and 60 K/ps). The learned PET-MAD-S 1.6 annealed each briefly and kept whichever of 570 or more local disturbances, swaps of unlike atoms among them, lowered it, and r²SCAN relaxed it to about zero stress. Such a glass can still settle further, and a deposited film can be more porous, less pure or crystalline.", "atoms_in_a_cell": {"Si": 25, "Ta": 40, "W": 35}, "in_r²SCAN_without_spin": {"density_g_cm3": 14.7, "one_cell's_rough_bulk_modulus_GPa": 240, "states_at_the_Fermi_level_per_eV_and_atom": 0.52, "mean_Bader_charges_e": {"Si": -0.92, "Ta": 0.78, "W": -0.23}}}, "over_the_hops": {"on_Ta_sites": {"substitution_energy_eV": {"count": 2, "mean": {"r²SCAN": 0.03, "PBEsol": -0.06, "RPBE": -0.01}, "r²SCAN's_range": [0.01, 0.06], "r²SCAN's_standard_error": 0.03, "methods'_agreement_beyond_0.05_eV": {"on_each_member's_sign": {"agree": 0, "disagree": 0, "too_close_to_tell": 2}, "on_each_pair's_order": {"agree": 1, "disagree": 0}}}, "binding_to_the_vacancy_eV": {"count": 2, "mean": {"r²SCAN": 0.45, "PBEsol": 0.42, "RPBE": 0.4}, "r²SCAN's_range": [0.4, 0.5], "r²SCAN's_standard_error": 0.05, "methods'_agreement_beyond_0.05_eV": {"on_each_member's_sign": {"agree": 2, "disagree": 0}, "on_each_pair's_order": {"agree": 0, "disagree": 0, "too_close_to_tell": 1}}}, "barrier_eV": {"count": 2, "mean": {"r²SCAN": 0.55, "PBEsol": 0.52, "RPBE": 0.49}, "r²SCAN's_range": [0.1, 0.99], "r²SCAN's_standard_error": 0.44, "methods'_agreement_beyond_0.05_eV": {"on_each_member's_sign": {"agree": 2, "disagree": 0}, "on_each_pair's_order": {"agree": 1, "disagree": 0}}}, "activation_over_the_host's_own_atom_eV": {"count": 2, "mean": {"r²SCAN": -0.85, "PBEsol": -0.77, "RPBE": -0.75}, "r²SCAN's_range": [-0.93, -0.77], "r²SCAN's_standard_error": 0.08, "methods'_agreement_beyond_0.05_eV": {"on_each_member's_sign": {"agree": 2, "disagree": 0}, "on_each_pair's_order": {"agree": 1, "disagree": 0}}}}, "on_W_sites": {"substitution_energy_eV": {"count": 2, "mean": {"r²SCAN": -0.11, "PBEsol": -0.13, "RPBE": -0.12}, "r²SCAN's_range": [-0.3, 0.08], "r²SCAN's_standard_error": 0.19, "methods'_agreement_beyond_0.05_eV": {"on_each_member's_sign": {"agree": 1, "disagree": 0, "too_close_to_tell": 1}, "on_each_pair's_order": {"agree": 1, "disagree": 0}}}, "binding_to_the_vacancy_eV": {"count": 1, "mean": {"r²SCAN": -0.26, "PBEsol": -0.27, "RPBE": -0.23}, "methods'_agreement_beyond_0.05_eV": {"on_each_member's_sign": {"agree": 1, "disagree": 0}}}, "barrier_eV": {"count": 1, "mean": {"r²SCAN": 1.71, "PBEsol": 1.69, "RPBE": 1.65}, "methods'_agreement_beyond_0.05_eV": {"on_each_member's_sign": {"agree": 1, "disagree": 0}}}, "activation_over_the_host's_own_atom_eV": {"count": 1, "mean": {"r²SCAN": -0.81, "PBEsol": -0.77, "RPBE": -0.71}, "methods'_agreement_beyond_0.05_eV": {"on_each_member's_sign": {"agree": 1, "disagree": 0}}}}}, "hops": [{"hop": 1, "cell": 1, "between_sites_of": "Ta", "barrier_eV": {"r²SCAN": 0.1, "PBEsol": 0.09, "RPBE": 0.09}, "end_over_start_eV": {"r²SCAN": -1.17, "PBEsol": -1.07, "RPBE": -1.12}, "substitution_energy_eV": {"r²SCAN": 0.06, "PBEsol": -0.03, "RPBE": 0.03}, "binding_to_the_vacancy_eV": {"r²SCAN": 0.4, "PBEsol": 0.4, "RPBE": 0.37}, "activation_over_the_host's_own_atom_eV": {"r²SCAN": -0.77, "PBEsol": -0.72, "RPBE": -0.7}, "barrier_of_the_host's_own_atom_eV": {"r²SCAN": 0.47, "PBEsol": 0.41, "RPBE": 0.42}, "vacancy's_formation_energy_with_no_guest_eV": {"r²SCAN": 3.08, "PBEsol": 3.1, "RPBE": 2.87}, "log10_of_the_hop's_rate_per_s": {"100 °C": {"r²SCAN": 11.5, "PBEsol": 11.7, "RPBE": 11.7, "spread": 0.2}, "400 °C": {"r²SCAN": 12.4, "PBEsol": 12.5, "RPBE": 12.5, "spread": 0.1}}, "in_r²SCAN": {"with_no_vacancy": {"distance_from_the_site_Å": 0.1, "neighbours": {"Si": {"count": 4, "shortest_Å": 2.53, "mean_Å": 2.83}, "Ta": {"count": 6, "shortest_Å": 2.94, "mean_Å": 3.12}, "W": {"count": 4, "shortest_Å": 2.85, "mean_Å": 3.02}}, "charge_e": 1.26, "volume_Å³": 13.5, "moment_μB": 0.0}, "at_the_start": {"neighbours": {"Si": {"count": 4, "shortest_Å": 2.61, "mean_Å": 2.75}, "Ta": {"count": 5, "shortest_Å": 2.91, "mean_Å": 3.21}, "W": {"count": 4, "shortest_Å": 2.91, "mean_Å": 3.07}}, "charge_e": 1.34, "volume_Å³": 14.2, "moment_μB": 0.0, "atoms_near": "Si -1.92 0.97 1.46; Si 2.63 0.33 -0.55; Si 0.27 -1.75 2.22; Si -1.20 0.54 -2.52; W -2.80 -0.06 -0.77; Ta 1.76 -2.31 0.03; W 1.12 1.44 -2.34; W 1.63 2.51 0.04; Ta -1.90 -2.31 0.53; Ta 2.34 0.05 2.00; Ta -1.21 2.85 -0.82; W -0.11 0.67 3.32"}, "at_the_top": {"neighbours": {"Si": {"count": 5, "shortest_Å": 2.69, "mean_Å": 2.9}, "Ta": {"count": 4, "shortest_Å": 2.83, "mean_Å": 3.11}, "W": {"count": 3, "shortest_Å": 2.81, "mean_Å": 2.96}}, "charge_e": 1.35, "volume_Å³": 14.6, "moment_μB": 0.0, "atoms_near": "Si 2.63 0.59 -0.10; Si -1.32 1.01 -2.22; Si -1.83 1.08 1.82; W 1.11 1.71 -1.93; Ta 1.78 -2.13 0.54; W -2.82 0.21 -0.40; Ta -1.95 -1.99 1.05; Si 0.24 -1.45 2.65; W 1.60 2.74 0.49; Si -0.32 -3.13 -0.77; Ta -1.22 3.05 -0.36; Ta 2.28 0.32 2.44"}, "moving_most_across_the_top": "the guest", "at_the_end": {"neighbours": {"Si": {"count": 3, "shortest_Å": 2.69, "mean_Å": 2.82}, "Ta": {"count": 5, "shortest_Å": 3.13, "mean_Å": 3.25}, "W": {"count": 7, "shortest_Å": 2.97, "mean_Å": 3.24}}, "charge_e": 1.44, "volume_Å³": 14.5, "moment_μB": 0.0}, "jump_Å": 2.5, "neighbours_left_behind": 7, "other_atoms_that_moved_over_1_Å": [], "band": [[0.0, 0.0], [0.5, 0.08], [0.9, -0.04], [1.4, -0.22], [1.9, -0.51], [2.2, -0.93], [2.5, -1.1]], "moved_with_spin": false, "rise_in_the_cell's_pressure_from_start_to_top_GPa": 0.0, "estimated_change_at_a_relaxed_volume_eV": {"barrier": 0.0}}}, {"hop": 2, "cell": 1, "between_sites_of": "W", "no_barrier": "From both sites the guest relaxed to within 1 Å of one place, so it makes no hop between them.", "no_binding": "The guest's places with and without the vacancy are 2.2 Å apart, so the difference between two sites would count as binding.", "doubts": ["At the start, the guest lies over 1 Å from its place in the hop of the host's own atom."], "substitution_energy_eV": {"r²SCAN": -0.3, "PBEsol": -0.3, "RPBE": -0.3}, "barrier_of_the_host's_own_atom_eV": {"r²SCAN": 0.33, "PBEsol": 0.24, "RPBE": 0.26}, "vacancy's_formation_energy_with_no_guest_eV": {"r²SCAN": 2.27, "PBEsol": 2.39, "RPBE": 2.11}, "in_r²SCAN": {"with_no_vacancy": {"distance_from_the_site_Å": 0.2, "neighbours": {"Si": {"count": 3, "shortest_Å": 2.44, "mean_Å": 2.64}, "Ta": {"count": 8, "shortest_Å": 2.76, "mean_Å": 3.29}, "W": {"count": 5, "shortest_Å": 2.79, "mean_Å": 3.22}}, "charge_e": 1.2, "volume_Å³": 13.6, "moment_μB": 0.0}, "at_the_start": {"neighbours": {"Si": {"count": 3, "shortest_Å": 2.83, "mean_Å": 3.0}, "Ta": {"count": 8, "shortest_Å": 2.87, "mean_Å": 3.28}, "W": {"count": 4, "shortest_Å": 2.83, "mean_Å": 3.06}}, "charge_e": 1.25, "volume_Å³": 14.6, "moment_μB": 0.0, "atoms_near": "W -1.18 -1.00 2.37; W 2.03 1.86 0.64; Si -0.85 -2.69 0.20; Ta -0.28 1.59 2.37; W 1.85 -0.17 -2.30; Si -2.20 1.36 -1.51; Ta -0.97 -0.84 -2.70; Ta -2.80 -1.21 -0.40; Ta 2.05 -0.40 2.35; Ta 1.75 -2.57 -0.52; Si -0.17 3.16 0.12; Ta 0.24 2.37 -2.45"}}}, {"hop": 3, "cell": 2, "between_sites_of": "W", "barrier_eV": {"r²SCAN": 1.71, "PBEsol": 1.69, "RPBE": 1.65}, "end_over_start_eV": {"r²SCAN": 1.15, "PBEsol": 1.18, "RPBE": 1.1}, "substitution_energy_eV": {"r²SCAN": 0.08, "PBEsol": 0.03, "RPBE": 0.06}, "binding_to_the_vacancy_eV": {"r²SCAN": -0.26, "PBEsol": -0.27, "RPBE": -0.23}, "activation_over_the_host's_own_atom_eV": {"r²SCAN": -0.81, "PBEsol": -0.77, "RPBE": -0.71}, "barrier_of_the_host's_own_atom_eV": {"r²SCAN": 2.77, "PBEsol": 2.74, "RPBE": 2.59}, "vacancy's_formation_energy_with_no_guest_eV": {"r²SCAN": 1.08, "PBEsol": 1.14, "RPBE": 1.03}, "log10_of_the_hop's_rate_per_s": {"100 °C": {"r²SCAN": -10.1, "PBEsol": -10.0, "RPBE": -9.3, "spread": 0.8}, "400 °C": {"r²SCAN": 0.4, "PBEsol": 0.5, "RPBE": 0.8, "spread": 0.4}}, "in_r²SCAN": {"with_no_vacancy": {"distance_from_the_site_Å": 0.1, "neighbours": {"Si": {"count": 3, "shortest_Å": 2.73, "mean_Å": 2.84}, "Ta": {"count": 6, "shortest_Å": 2.77, "mean_Å": 3.0}, "W": {"count": 4, "shortest_Å": 2.65, "mean_Å": 2.89}}, "charge_e": 1.15, "volume_Å³": 13.5, "moment_μB": 0.0}, "at_the_start": {"neighbours": {"Si": {"count": 3, "shortest_Å": 2.67, "mean_Å": 2.81}, "Ta": {"count": 6, "shortest_Å": 2.79, "mean_Å": 3.0}, "W": {"count": 3, "shortest_Å": 2.64, "mean_Å": 2.82}}, "charge_e": 1.07, "volume_Å³": 14.1, "moment_μB": 0.0, "atoms_near": "W 1.84 0.59 1.80; Si -0.66 -2.59 0.10; Si 2.69 0.29 -0.66; Ta -1.64 0.27 -2.24; W -2.05 1.99 0.22; Ta -2.54 -0.93 1.15; W -0.71 0.91 2.71; Si 0.30 2.73 1.15; Ta 2.00 -2.17 0.42; Ta 0.43 2.62 -1.45; Ta 1.28 -0.02 -2.77; Ta 0.00 -1.92 2.56"}, "at_the_top": {"neighbours": {"Si": {"count": 2, "shortest_Å": 2.58, "mean_Å": 2.78}, "Ta": {"count": 7, "shortest_Å": 2.65, "mean_Å": 3.03}, "W": {"count": 1, "shortest_Å": 2.88, "mean_Å": 2.88}}, "charge_e": 0.9, "volume_Å³": 15.8, "moment_μB": 0.0, "atoms_near": "Si -0.84 -1.20 2.12; Ta 1.46 1.80 -1.29; Ta -1.82 1.95 -0.31; W 2.22 -1.13 -1.44; Ta 0.32 -2.90 0.05; Si -1.58 -1.90 -1.65; Ta 1.97 -0.60 2.20; Ta -0.42 0.68 -2.95; Ta -2.92 -1.11 0.39; Si 2.53 1.88 1.02; Si -2.82 0.15 -2.14"}, "moving_most_across_the_top": "the guest", "at_the_end": {"neighbours": {"Si": {"count": 3, "shortest_Å": 2.58, "mean_Å": 2.69}, "Ta": {"count": 6, "shortest_Å": 2.78, "mean_Å": 2.94}, "W": {"count": 2, "shortest_Å": 2.78, "mean_Å": 2.97}}, "charge_e": 0.96, "volume_Å³": 14.5, "moment_μB": 0.0}, "jump_Å": 3.07, "neighbours_left_behind": 8, "other_atoms_that_moved_over_1_Å": [], "band": [[0.0, 0.0], [0.3, 0.2], [0.6, 0.47], [1.1, 0.74], [1.5, 0.92], [1.9, 1.37], [2.3, 1.75], [2.7, 1.61], [2.9, 1.43], [3.1, 1.22]], "moved_with_spin": false, "rise_in_the_cell's_pressure_from_start_to_top_GPa": 0.11, "estimated_change_at_a_relaxed_volume_eV": {"barrier": 0.0}}}, {"hop": 4, "cell": 3, "between_sites_of": "Ta", "barrier_eV": {"r²SCAN": 0.99, "PBEsol": 0.96, "RPBE": 0.88}, "end_over_start_eV": {"r²SCAN": -0.01, "PBEsol": 0.05, "RPBE": -0.06}, "substitution_energy_eV": {"r²SCAN": 0.01, "PBEsol": -0.09, "RPBE": -0.05}, "binding_to_the_vacancy_eV": {"r²SCAN": 0.5, "PBEsol": 0.44, "RPBE": 0.43}, "activation_over_the_host's_own_atom_eV": {"r²SCAN": -0.93, "PBEsol": -0.82, "RPBE": -0.8}, "barrier_of_the_host's_own_atom_eV": {"r²SCAN": 1.41, "PBEsol": 1.34, "RPBE": 1.25}, "vacancy's_formation_energy_with_no_guest_eV": {"r²SCAN": 2.66, "PBEsol": 2.61, "RPBE": 2.42}, "log10_of_the_hop's_rate_per_s": {"100 °C": {"r²SCAN": -0.5, "PBEsol": -0.1, "RPBE": 0.9, "spread": 1.4}, "400 °C": {"r²SCAN": 5.7, "PBEsol": 6.0, "RPBE": 6.5, "spread": 0.8}}, "in_r²SCAN": {"with_no_vacancy": {"distance_from_the_site_Å": 0.1, "neighbours": {"Si": {"count": 5, "shortest_Å": 2.66, "mean_Å": 2.78}, "Ta": {"count": 5, "shortest_Å": 2.75, "mean_Å": 3.09}, "W": {"count": 5, "shortest_Å": 2.88, "mean_Å": 3.03}}, "charge_e": 1.33, "volume_Å³": 12.7, "moment_μB": 0.0}, "at_the_start": {"neighbours": {"Si": {"count": 5, "shortest_Å": 2.68, "mean_Å": 2.79}, "Ta": {"count": 4, "shortest_Å": 2.79, "mean_Å": 3.22}, "W": {"count": 5, "shortest_Å": 2.85, "mean_Å": 3.07}}, "charge_e": 1.42, "volume_Å³": 13.6, "moment_μB": 0.0, "atoms_near": "Si -0.49 1.86 1.86; Si 1.71 0.62 1.96; Si 0.74 -2.59 -0.26; Si -2.62 -0.90 -0.29; Ta -1.69 0.72 -2.11; W 0.77 -1.07 -2.53; W -2.01 -0.20 2.28; W 0.72 -1.90 2.30; Si -0.87 2.87 -0.76; W 1.44 2.74 0.55; Ta 1.06 1.96 -2.24; W -2.74 1.70 0.42; Ta -1.38 -2.43 -1.91; Ta -1.75 -2.76 1.34"}, "at_the_top": {"neighbours": {"Si": {"count": 3, "shortest_Å": 2.57, "mean_Å": 2.77}, "Ta": {"count": 3, "shortest_Å": 3.05, "mean_Å": 3.39}, "W": {"count": 6, "shortest_Å": 2.71, "mean_Å": 3.13}}, "charge_e": 1.42, "volume_Å³": 14.8, "moment_μB": 0.0, "atoms_near": "Si 0.60 0.86 2.35; Si -0.42 -2.62 -0.12; W -0.42 -0.92 -2.52; W 0.44 2.89 0.73; Ta 0.00 2.16 -2.15; Si -1.54 1.88 1.90; W -0.36 -1.83 2.46; W 2.68 1.73 -0.53; W 2.08 0.07 -2.52; Ta -2.61 0.76 -1.85; W 1.96 -2.42 -1.51; Si -1.88 2.95 -0.58"}, "moving_most_across_the_top": "the guest", "at_the_end": {"neighbours": {"Si": {"count": 3, "shortest_Å": 2.56, "mean_Å": 2.69}, "Ta": {"count": 2, "shortest_Å": 3.33, "mean_Å": 3.56}, "W": {"count": 9, "shortest_Å": 2.75, "mean_Å": 3.07}}, "charge_e": 1.43, "volume_Å³": 13.8, "moment_μB": 0.0}, "jump_Å": 2.19, "neighbours_left_behind": 8, "other_atoms_that_moved_over_1_Å": [], "band": [[0.0, 0.0], [0.1, 0.06], [0.5, 0.56], [1.1, 0.96], [1.7, 0.56], [2.1, 0.09], [2.2, 0.04]], "moved_with_spin": false, "rise_in_the_cell's_pressure_from_start_to_top_GPa": 0.23, "estimated_change_at_a_relaxed_volume_eV": {"barrier": 0.01}}}], "run_times": ["r²SCAN relaxations and elastic bands in our DFT code, for a hop into a vacancy, 6 runs (99 atoms): 19 to 38 s each on one H100.", "searches for lower electronic states, and single points in r²SCAN, PBEsol and RPBE, in our DFT code, 6 runs (99 to 100 atoms): 38 to 137 s each on one H200.", "a search for paths on the learned potential PET-MAD-S 1.6, 4 runs (99 atoms): 49 to 509 s each on 4 vCPUs (Intel Xeon).", "searches for lower electronic states, and single points in r²SCAN, PBEsol and RPBE, in our DFT code, 9 runs (99 to 100 atoms): 43 to 130 s each on one H100.", "r²SCAN relaxations in our DFT code, of a guest on the host's site, 4 runs (100 atoms): 201 to 275 s each on 8 vCPUs (AMD EPYC 9755).", "r²SCAN relaxations and elastic bands in our DFT code, for a hop into a vacancy, 2 runs (99 atoms): 36 to 38 s each on one H200.", "r²SCAN relaxation of an element's crystal in our DFT code, 3 runs (1 to 2 atoms): 9 to 12 s each on 8 vCPUs (AMD EPYC).", "PBEsol relaxation of an element's crystal in our DFT code, 3 runs (1 to 2 atoms): 7 to 8 s each on 8 vCPUs (AMD EPYC).", "RPBE relaxation of an element's crystal in our DFT code, 3 runs (1 to 2 atoms): 8 to 9 s each on 8 vCPUs (AMD EPYC)."]}